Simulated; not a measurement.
{"property": "capture of carriers at a defect's level", "host": "β-Si₃N₄", "formula": "Si3N4", "space_group": "P6_3/m", "defect": "As on a site of N", "symbol": "As_N", "level": "(-1/-2)", "lies_on": "site 2 of N's 2 kinds (3 Si at a mean 1.74 Å in the crystal)", "method": "Every value is calculated by DFT, and not measured, in our plane-wave PAW DFT code. Each is under its method's name: the screened hybrid HSE06; DD-r²SCAN, which is r²SCAN with a share of 1/ε∞ = 0.248 of unscreened exact exchange; the middle-range hybrid HISS; or plain r²SCAN, whose gap is too narrow. The cell has 168 sites, on r²SCAN's lattice, with one mean-value k-point and smooth cutoffs centred on 480 eV (HSE06 and HISS) and 510 eV (DD-r²SCAN and r²SCAN). Each charge's start came from a search of many sites, shapes and spins in r²SCAN and HSE06. HSE06 relaxed those starts. To find two states that a downhill path joins, one charge's structure is then given the other charge and relaxed. Each method relaxed both states at those spins, and followed each along the line through the minima, with closed shells kept unpolarised. Lower electronic states were searched for at both minima's structures, and not at the other points. The points take a looser SCF tolerance than the default, which moved a test's energy by under 0.2 meV. Where the carrier leaves its orbital on the defect, the difference of the two curves is extended as a straight line. Levels have Kumagai and Oba's correction (Phys. Rev. B 89, 195205), and count from that method's own band edges. The ions beyond the cell are added, as a second vibration that a point charge displaces, to the relaxation energies, Huang–Rhys factors, light, barriers and cross-sections. Cross-sections follow Alkauskas, Yan and Van de Walle (Phys. Rev. B 90, 075202), on each method's anharmonic curves. All take HSE06's electron–phonon coupling with the bands within 26 meV of the edge, uncorrected for the cell's charge, and a point charge's Sommerfeld factor at HSE06's harmonic mean mass. That analysis is by our own code. There is no spin–orbit coupling, dispersion term, vibrational entropy or narrowing of the gap by vibrations.", "lab_check": {"result": "This kind missed most of the marks that were set before it was compared with measurements. Only its levels passed. The figures are HSE06's, mostly for Si, Ge and GaN, and no gate oxide or silicon nitride was checked.", "levels": "Passed in HSE06 and DD-r²SCAN, and missed in the other two. 55 of 57 were found, and missed by 0.13 eV on average (10% of the gap), and by up to 0.67. DD-r²SCAN's missed by 0.13, HISS's by 0.18 and r²SCAN's by 0.28. Differences within a host missed by 0.14 eV, which is 90% of their mean size, though those over 0.2 eV had the right sign in 93% of pairs. The only three in oxides (Ga₂O₃ and ZnO) were all about 0.4 eV too shallow (34 to 71% of their depth). HSE06's gaps of GaN and AlN are 8% too narrow, and the other hybrids' 5 to 16% too wide. Oxides' gaps may be further off.", "relaxation_energies": "Missed. 20 were too large by 0.17 eV on average (53% of the measured mean), as an offset and not a factor, and the other hybrids' were larger still. In GaN about 0.07 eV of that comes from how the measured ones are defined. Changes within a host were good to 28%, and those over 0.1 eV had the right sign in 96% of pairs. Ten phonon energies were 37% too low, largely as they leave out the ions beyond the cell.", "light": "Missed. All 16 energies were too low, by 0.45 eV on average (17%; DD-r²SCAN's missed by 12% and HISS's by 11%) and by up to 1.3 in ZnO, though changes over 0.2 eV within a host all had the right sign. Ten widths in GaN were within 11% on average, but their order was unreliable.", "cross_sections": "Missed badly. 30 of 44 got a value. The 16 that release under three times their relaxation energy were off by a median factor of 10, and by up to 10⁵. The other 14 were off by a median factor of about 6,000, and by up to 10¹⁰ or more, nearly all too low, as were all 7 at attractive centres.", "barriers": "Missed. The cross-sections' own had a value for only 11, which missed by 0.02 eV on average, or as much as their size. Of the 16 classical barriers on the curves, 8 were under 0.1 eV, and the rest were 0.12 to 2.3 eV. So a high barrier or a small cross-section here doesn't show that the real capture is slow."}, "known_error": "A random sample, of 69 levels of 25 defects, was repeated in HSE06 in a cell about twice as large, at one k-point. In gaps over 2 eV the levels moved by 0.3% of the gap on average, the relaxation energies by 1.5% of their mean and the barriers by 5% of theirs. In narrower gaps those were 1.3%, 7% and 27%, the last mostly in a few cases. Cross-sections typically moved under twofold, but at worst by over 10⁵ (in Ge). By the later, fuller set of those repeats, about one in nine distances between the minima, and one in seven Huang–Rhys factors, moved by 10% or more. Searching 26 crossings in all coordinates changed their barriers by about 20% of their mean, and lowered 5 by over 0.1 eV. In a small cell, VASP's HSE06 repeated 172 sums of the two relaxation energies to 0.3% of their mean in the wider gaps, and to 0.5% in the narrower. In one more it ended in another electronic state, and was 55% higher. A barrier that rests on an extended curve is rough. Searching 47 defects again, with three times the random moves, found a state that was over 0.1 eV lower at 5 of their 154 stable charges (3%), all in oxides.", "definitions": "Q is the mass-weighted distance along the straight line from the higher charge's minimum (x = 0) to the lower's (x = 1). A charge's relaxation energy is its energy at the other's structure above its own minimum. Its phonon energy is from the cell's curvature along Q about that minimum, and its Huang–Rhys factor counts the phonons in its relaxation. A barrier on the curves is the least classical energy at which the two states meet, with the carrier at its band's edge. Tunnelling or a crossing off the line can make a real activation energy far lower, and a repulsive centre's field adds to it. Marcus's is (released − λ)²/4λ, for the mean relaxation energy λ, where the two are within twofold. A capture is inverted if it releases more than the final charge's relaxation energy. Light's energies are vertical ones, between the level and that band's edge. They're given where they lie in the gap and both charges keep the carrier on the defect, and don't show that it glows. A width is at half height, for a Gaussian. It takes one vibration along the line for all those in the cell, and so is narrower than they would give wherever soft and stiff ones both take part. A cross-section is for direct capture by many phonons alone, into one final structure, and is the coefficient over √(3kT/m), with the density-of-states mass. It leaves out capture through excited or hydrogen-like states, other vibrations, Auger capture and light, so a real one can be far larger. The carrier is taken to be in its band, though many oxides trap holes by themselves. A host's atom between the sites, with an empty site beside it, has sometimes just swung aside by about 1 Å, with its bonds whole. A small v is a vacancy.", "notes_with_values_in_HSE06_unless_they_name_another_method": ["Some of these results are doubtful; see the notes after them."], "band_gap_eV": {"HSE06": 5.77, "DD-r²SCAN": 6.95, "HISS": 6.62, "r²SCAN": 4.99}, "level_above_valence_band_eV": {"HSE06": 3.55, "DD-r²SCAN": 4.28, "HISS": 4.23, "r²SCAN": 3.01}, "distance_between_the_minima_u½Å": {"HSE06": 2.11, "DD-r²SCAN": 2.13, "HISS": 2.2, "r²SCAN": 2.0}, "longest_move_of_an_atom_Å": {"HSE06": 0.31, "DD-r²SCAN": 0.32, "HISS": 0.33, "r²SCAN": 0.29}, "part_of_each_relaxation_energy_from_ions_beyond_the_cell_eV": 0.21, "states": [{"charge": -1, "net_spin_μB": 1, "structure_in_HSE06": "One Si lies between the sites, with 2 N at 1.73 to 1.75 Å and 1 As at 2.18 Å. One As lies 0.50 Å from a 3-fold site of N, with 4 Si at 2.16 to 2.78 Å and 1 N at 2.61 Å. A 4-fold site of Si is empty, 1.38 Å from the Si and 1.54 Å from the As. Those two atoms are 2.18 Å apart.", "relaxation_energy_eV": {"HSE06": 0.83, "DD-r²SCAN": 0.92, "HISS": 0.95, "r²SCAN": 0.79}, "phonon_energy_meV": {"HSE06": 35, "DD-r²SCAN": 36, "HISS": 36, "r²SCAN": 36}, "Huang_Rhys_factor": {"HSE06": 20.0, "DD-r²SCAN": 21.0, "HISS": 22.0, "r²SCAN": 18.0}}, {"charge": -2, "net_spin_μB": 0, "structure_in_HSE06": "One Si lies between the sites, with 2 N at 1.83 to 1.87 Å and 1 As at 2.29 Å. One As lies 0.52 Å from a 3-fold site of N, with 3 Si at 2.16 to 2.29 Å and 2 N at 2.58 to 2.78 Å. A 4-fold site of Si is empty, 1.69 Å from the Si and 1.43 Å from the As. Those two atoms are 2.29 Å apart.", "relaxation_energy_eV": {"HSE06": 0.99, "DD-r²SCAN": 1.06, "HISS": 1.09, "r²SCAN": 0.95}, "phonon_energy_meV": {"HSE06": 39, "DD-r²SCAN": 40, "HISS": 40, "r²SCAN": 40}, "Huang_Rhys_factor": {"HSE06": 22.0, "DD-r²SCAN": 23.0, "HISS": 24.0, "r²SCAN": 20.0}}], "electron_capture": {"reaction": "As_N(-1) + e⁻ → As_N(-2)", "centre": "repulsive", "energy_released_eV": {"HSE06": 2.22, "DD-r²SCAN": 2.67, "HISS": 2.4, "r²SCAN": 1.98}, "Marcus's_barrier_eV": {"HSE06": 0.47, "DD-r²SCAN": 0.71, "HISS": 0.46, "r²SCAN": 0.36}, "emitted_light_eV": {"HSE06": 1.22, "DD-r²SCAN": 1.61, "HISS": 1.3, "r²SCAN": 1.03}, "its_width_at_0_K_eV": {"HSE06": 0.57, "DD-r²SCAN": 0.58, "HISS": 0.59, "r²SCAN": 0.56}, "absorbed_light_that_frees_the_carrier_eV": {"HSE06": 3.05, "DD-r²SCAN": 3.59, "HISS": 3.35, "r²SCAN": 2.77}, "doubts_on_the_cross_section": "With the coupling at As_N(-1) instead, HSE06 gives 3e-21 cm².", "direct_multiphonon_cross_section_at_300_K_cm²": {"HSE06": 1e-19, "DD-r²SCAN": 1.6e-21, "HISS": 6.3e-20, "r²SCAN": 5.1e-19}, "its_range_among_the_hybrids_in_decades": 1.8, "in_HSE06": {"coupling_eV_per_u½Å": 0.08, "coupling_taken_at": "As_N(-2)", "Sommerfeld_factor_at_300_K": 0.0019, "coefficient_at_300_K_cm³_per_s": 1.4e-12, "cross_section_cm²": {"150 K": 4.5e-21, "450 K": 7.6e-19}, "its_activation_energy_near_300_K_eV": 0.13}}, "hole_capture": {"reaction": "As_N(-2) + h⁺ → As_N(-1)", "centre": "attractive", "energy_released_eV": {"HSE06": 3.55, "DD-r²SCAN": 4.28, "HISS": 4.23, "r²SCAN": 3.01}, "barrier_rests_on_an_extended_curve_in": "HSE06, DD-r²SCAN and HISS", "barrier_on_the_curves_eV": {"HSE06": "over 2.5", "DD-r²SCAN": "over 2.5", "HISS": "over 2.5", "r²SCAN": "not found, as too few points count"}, "Marcus's_barrier_eV": {"HSE06": 1.9, "DD-r²SCAN": "over 2.5", "HISS": "over 2.5", "r²SCAN": 1.31}, "emitted_light_eV": {"HSE06": 2.72, "DD-r²SCAN": 3.36, "HISS": 3.28, "r²SCAN": 2.22}, "its_width_at_0_K_eV": {"HSE06": 0.49, "DD-r²SCAN": 0.52, "HISS": 0.52, "r²SCAN": 0.48}, "absorbed_light_that_frees_the_carrier_eV": {"HSE06": 4.54, "DD-r²SCAN": 5.34, "HISS": 5.32, "r²SCAN": 3.96}, "doubts_on_the_cross_section": "In HSE06 the capture releases over three times its relaxation energy, where one vibration gives far too little, and other routes usually take over. An attractive centre often captures much faster through its hydrogen-like states.", "direct_multiphonon_cross_section_at_300_K_cm²": {"HSE06": "under 1e-24", "DD-r²SCAN": "under 1e-24", "HISS": "under 1e-24"}, "in_HSE06": {"coupling_eV_per_u½Å": 0.07, "coupling_taken_at": "As_N(-1)", "Sommerfeld_factor_at_300_K": 41.0}}, "agreement_between_methods": {"the_level_lies": {"in the gap's upper half": "HSE06, DD-r²SCAN, HISS and r²SCAN"}, "the_lower_barrier_on_the_curves_is": {"the electron's": "HSE06, DD-r²SCAN and HISS"}, "the_electron's_capture_is": {"inverted": "HSE06, DD-r²SCAN, HISS and r²SCAN"}, "the_hole's_capture_is": {"inverted": "HSE06, DD-r²SCAN, HISS and r²SCAN"}, "range_of_λ_among_the_hybrids_as_percent_of_its_mean": 11}, "atoms_in_HSE06": {"orbital_that_takes_the_carrier": "By Löwdin's projections at x = 0.5 and one k-point, which can make like atoms differ, it has 56% on Si1 (mostly p), 12% on As1 (mostly p), 7% on N1 (mostly p) and 6% on N2 (mostly p), and 1% on the half of the atoms that is furthest from the defect.", "bonds_and_near_distances_that_change_most_Å_from_-1_to_-2": ["Si1–N2 1.746 → 1.874", "Si1–As1 2.183 → 2.286", "Si1–N1 1.728 → 1.830", "Si5–As1 2.783 → 2.835", "Si4–N2 1.731 → 1.704", "Si6–N1 1.728 → 1.703"], "columns": "atom | place at x = 0, in Å from the defect's middle | move to x = 1, in Å | moments at x = 0 and 1, in μB | Bader charges likewise", "nearest_atoms": ["Si1 | -0.56 -0.79 0.54 | -0.24 -0.19 0.00 | 0.48 0.00 | 2.10 1.49", "As1 | 0.00 0.78 -0.87 | 0.01 -0.07 0.10 | 0.09 0.00 | -1.69 -1.64", "N1 | 0.76 -1.89 0.40 | 0.02 0.01 -0.01 | 0.08 0.00 | -2.39 -2.40", "N2 | -0.53 0.25 1.94 | 0.00 0.01 -0.03 | 0.07 0.00 | -2.38 -2.38", "N3 | 2.29 0.76 0.39 | 0.02 0.01 0.01 | 0.00 0.00 | -2.29 -2.29", "Si2 | 0.68 -0.07 -2.74 | -0.03 0.02 0.05 | 0.01 0.00 | 3.01 2.96", "Si3 | -2.10 1.34 -1.14 | 0.04 -0.02 0.01 | 0.01 0.00 | 2.96 2.90", "N4 | -2.82 0.79 0.38 | -0.04 0.06 0.00 | 0.03 0.00 | -2.39 -2.39", "Si4 | -1.96 1.21 1.85 | 0.02 0.00 -0.01 | 0.01 0.00 | 3.19 3.18", "Si5 | -0.07 3.56 -1.10 | 0.00 -0.03 0.00 | 0.01 0.00 | 3.16 3.16", "Si6 | 0.81 -2.71 -1.12 | 0.01 0.02 0.02 | 0.01 0.00 | 3.19 3.19"]}, "curves_in_HSE06": {"columns": "x | Q in u½Å | the cell's energy in eV above its own minimum, of As_N(-1) | of As_N(-2). Brackets mark a point that the curve leaves out, as one charge's electrons are changing their state there or before it, and a dash one that wasn't obtained.", "points": ["-2.28 | -4.80 | 2.533 | (5.607)", "-1.57 | -3.31 | 1.354 | (4.187)", "-0.98 | -2.07 | 0.576 | 2.789", "-0.46 | -0.98 | 0.135 | 1.624", "0.00 | 0.00 | 0.000 | 0.787", "0.25 | 0.53 | 0.041 | 0.448", "0.50 | 1.05 | 0.163 | 0.201", "0.75 | 1.58 | 0.363 | 0.050", "1.00 | 2.11 | 0.627 | 0.000", "1.42 | 2.98 | (1.130) | 0.138", "1.87 | 3.95 | (1.732) | 0.589", "2.36 | 4.97 | – | 1.381", "2.90 | 6.11 | – | 2.571"]}, "host_crystal": {"primitive_cell_Å": ["0.0000 0.0000 -2.9061", "3.8027 -6.5865 0.0000", "-7.6055 0.0000 0.0000"], "supercell_matrix": [[0, 2, 1], [0, 1, -1], [-4, -1, 0]], "nearest_image_Å": 13.2, "means_over_directions_in_r²SCAN": {"optical_permittivity": 4.02, "static_permittivity": 7.75, "mean_longitudinal_optical_phonon_meV": 130}, "masses_of_one_band_and_valley_in_HSE06": {"electron": {"density_of_states": 0.71, "harmonic_mean": 0.47}, "hole": {"density_of_states": 1.0, "harmonic_mean": 0.96}}}, "notes_on_the_results": {"notes_with_values_in_HSE06_unless_they_name_another_method": ["This As_N(-1) lies 1.37 eV above the lowest that was found at that charge, and so is metastable. The level between the two charges' lowest states is at 4.92 eV from the valence band's edge.", "As_N(-1) is never the lowest charge (a negative U), by at least 0.17 eV: 0 and -2 are equal at 5.09 eV from the valence band's edge."]}, "run_times": ["HSE06 relaxation and search for lower electronic states in our DFT code, 4 runs (168 atoms): 19 to 30 s each on one H200.", "HSE06 in our DFT code: both charges' relaxations, the points of both curves, and the searches for lower electronic states (168 atoms): 147 s on one H200.", "HSE06 relaxation of the perfect supercell, and band edges in the primitive cell, in our DFT code (168 atoms): 27 s on one H200.", "HSE06 electron–phonon couplings with the band edges in our DFT code (168 atoms): 110 s on one H200.", "DD-r²SCAN in our DFT code: both charges' relaxations, the points of both curves, and the searches for lower electronic states (168 atoms): 247 s on one H200.", "DD-r²SCAN relaxation of the perfect supercell, and band edges in the primitive cell, in our DFT code (168 atoms): 17 s on one H200.", "HISS in our DFT code: both charges' relaxations, the points of both curves, and the searches for lower electronic states (168 atoms): 159 s on one H200.", "HISS relaxation of the perfect supercell, and band edges in the primitive cell, in our DFT code (168 atoms): 37 s on one H200.", "r²SCAN in our DFT code: both charges' relaxations, the points of both curves, and the searches for lower electronic states (168 atoms): 491 s on 32 vCPUs (AMD EPYC).", "r²SCAN relaxation of the perfect supercell, and band edges in the primitive cell, in our DFT code (168 atoms): 12 s on 32 vCPUs (AMD EPYC)."]}